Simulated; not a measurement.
{"formula": "Ce7O12", "space_group": "R-3", "property": "magnetic ground state among collinear orders", "method": {"name": "r²SCAN+U (U = 1 eV on Ce)", "program": "dft", "known_error": "On oxides and halides of Ce and uranium we have tested it on only two measured magnets, which are too few to give its error."}, "notes": ["The moments are spins alone, and a site's is that within a sphere whose radius is about 0.4 of its atom's shortest bond.", "A label such as Ce1 counts that element's sites, in the structure's order.", "The polarisation is averaged over about 0.1 eV.", "The electrons with a U may settle in several states, and this is the lowest that a search found in this cell. The moment on Ce is the spin alone, without the orbital moment, which opposes the spin and is usually larger."], "caution": "Some of these results are doubtful; see the notes after them.", "structure": {"cell": {"a": 10.349, "c": 9.632}, "sites": [["Ce", "3a", 0, 0, 0], ["Ce", "18f", 0.0461, 0.2549, 0.6525], ["O", "18f", 0.0347, 0.2205, 0.3978], ["O", "18f", 0.0375, 0.2101, 0.8929]], "relaxed_in": "r²SCAN+U (U = 1 eV on Ce)", "starting_structure": "a measured one from the Crystallography Open Database"}, "values": {"magnetic_order": "ferromagnetic", "kind_of_order_is_decided_in_this_method": false, "net_moment_μB_per_formula_unit": 4.0, "magnetisation_T": 0.16, "site_moments_μB": {"Ce1": 0.07, "Ce2": 0.63}, "spin_polarisation_at_fermi_level_percent": 100, "whole_band_gap_of_the_insulating_spin_eV": 3.0, "list_of_orders": [{"order": "parallel spins", "energy_meV_per_magnetic_atom": 0}, {"order": "spins opposed in all of the Ce2–Ce2 pairs at 3.76 Å, all at 3.80 Å and all at 3.84 Å", "energy_meV_per_magnetic_atom": 2.7}, {"order": "spins opposed in 1/3 of the Ce2–Ce2 pairs at 3.76 Å, 1/3 at 3.80 Å and 1/3 at 3.84 Å", "energy_meV_per_magnetic_atom": 2.9}, {"order": "spins opposed in 1/3 of the Ce2–Ce2 pairs at 3.76 Å, 2/3 at 3.80 Å and none at 3.84 Å", "energy_meV_per_magnetic_atom": 3.4}]}, "ground_state": {"method": "r²SCAN+U", "program": "dft", "energy_above_hull_meV_per_atom": 0}, "notes_on_the_results": {"notes": ["By their coarse meshes of k-points, the list's energies can be several meV off.", "The magnetic order is undecided, since the lowest states are too close to rank with confidence. One of them has opposed spins and no net moment, and the values are for another.", "This is the lowest state found from 14 collinear starts. The list's distances and energies, per magnetic atom, are from rougher runs with fewer k-points, on the structure relaxed from parallel spins. With the full k-points, and relaxed only where that promised a gain, the best other state lies 2.7 meV per magnetic atom higher. The list leaves out further states, from +3.8 up. The atoms that count as magnetic here are 6/7 of the Ce.", "It is a half-metal, with its gap in the minority spin.", "The crystal comes out as a metal with its U, which suits insulators: a U favours moments, and an order of charges or orbitals that would open a gap can be missed."]}}